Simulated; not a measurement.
{"formula": "MgCd4Te5", "space_group": "I-4m2", "property": "Raman spectrum", "method": {"name": "harmonic modes at Γ, from force constants by displacements in r²SCAN+rVV10, and Born charges and Raman tensors by perturbation theory in r²SCAN, with Placzek's formula for a powder's areas at 532 nm and 300 K, off resonance", "program": "The DFT code, with our own scripts for the modes, their symmetries and their areas", "known_error": "In our tests on 40 insulators, half of 110 measured Raman lines were met within 1.4%, and nine in ten within 7%; the line of largest area was the one that is measured strongest in 8 of 10 crystals (whose spectra we took from memory), and no efficiency was set against a measured one."}, "notes": ["Strongest means of largest area. Widths aren't calculated, and a narrow line may stand taller.", "Only a few kinds of bond are examined in naming a mode's motion, so it may also stretch others.", "The values leave out spin–orbit coupling.", "The remaining notes are on the crystal's structure and ground state.", "The gap in r²SCAN+rVV10 is typically 20 to 30% too narrow, by our tests.", "With spin–orbit coupling a gap in r²SCAN+rVV10 is usually too narrow, so it needn't be nearer the real one than the gap without."], "caution": "Some of these results are doubtful; see the notes after them.", "values": {"lines_allowed_by_symmetry": 18, "strongest_line_cm-1": 59, "strongest_line_percent_of_area": 24, "strongest_line_efficiency_1e-9_per_cm_per_sr": 74, "total_efficiency_1e-9_per_cm_per_sr": 310, "lines": [{"frequency_cm-1": 29, "symmetry": "E", "area_percent_of_strongest": null, "kinetic_energy_and_motion": "Cd 53%, Te 47%"}, {"frequency_cm-1": 31, "symmetry": "E", "area_percent_of_strongest": null, "kinetic_energy_and_motion": "Cd 51%, Te 48%"}, {"frequency_cm-1": 33, "symmetry": "E", "area_percent_of_strongest": null, "kinetic_energy_and_motion": "Cd 60%, Te 40%"}, {"frequency_cm-1": 44, "symmetry": "E", "area_percent_of_strongest": null, "kinetic_energy_and_motion": "Te 72%, Cd 15%"}, {"frequency_cm-1": 59, "symmetry": "A1", "area_percent_of_strongest": 100, "kinetic_energy_and_motion": "Te 53%, Cd 47%"}, {"frequency_cm-1": 65, "symmetry": "B2", "area_percent_of_strongest": 8, "kinetic_energy_and_motion": "Te 62%, Cd 34%"}, {"frequency_cm-1": 109, "symmetry": "A1", "area_percent_of_strongest": 53, "kinetic_energy_and_motion": "Te 55%, Cd 45%"}, {"frequency_cm-1": 118, "symmetry": "B2", "area_percent_of_strongest": 15, "kinetic_energy_and_motion": "Te 77%, Cd 21%"}, {"frequency_cm-1": 140, "symmetry": "E", "area_percent_of_strongest": 11, "kinetic_energy_and_motion": "Te 52%, Cd 48%; stretches Cd–Te"}, {"frequency_cm-1": 142, "symmetry": "E", "area_percent_of_strongest": 98, "kinetic_energy_and_motion": "Te 51%, Cd 49%; stretches Cd–Te"}, {"frequency_cm-1": 142, "symmetry": "B2", "area_percent_of_strongest": 38, "kinetic_energy_and_motion": "Te 50%, Cd 50%; stretches Cd–Te"}, {"frequency_cm-1": 143, "symmetry": "A1", "area_percent_of_strongest": 27, "kinetic_energy_and_motion": "Cd 55%, Te 45%; stretches Cd–Te"}, {"frequency_cm-1": 145, "symmetry": "E", "area_percent_of_strongest": 9, "kinetic_energy_and_motion": "Te 57%, Cd 43%; stretches Cd–Te"}, {"frequency_cm-1": 147, "symmetry": "E", "area_percent_of_strongest": 8, "kinetic_energy_and_motion": "Te 60%, Cd 40%; stretches Cd–Te"}, {"frequency_cm-1": 154, "symmetry": "B2", "area_percent_of_strongest": 8, "kinetic_energy_and_motion": "Cd 55%, Te 44%; stretches Cd–Te"}, {"frequency_cm-1": 162, "symmetry": "A1", "area_percent_of_strongest": 11, "kinetic_energy_and_motion": "Cd 53%, Te 47%; stretches Cd–Te"}, {"frequency_cm-1": 242, "symmetry": "E", "area_percent_of_strongest": 4, "kinetic_energy_and_motion": "Mg 83%, Te 17%; stretches Mg–Te"}, {"frequency_cm-1": 271, "symmetry": "B2", "area_percent_of_strongest": 25, "kinetic_energy_and_motion": "Mg 91%; stretches Mg–Te"}], "optical_modes_by_where_symmetry_allows_them": {"Raman": "4A1", "Raman and infrared": "5B2 + 9E"}, "mean_electronic_permittivity": 6.86}, "structure": {"cell": {"a": 4.602, "c": 32.477}, "sites": [["Mg", "2a", 0, 0, 0], ["Cd", "4e", 0, 0, 0.1997], ["Cd", "4e", 0, 0, 0.4009], ["Te", "2c", 0, 0.5, 0.25], ["Te", "4f", 0, 0.5, 0.0484], ["Te", "4f", 0, 0.5, 0.6494]], "relaxed_in": "r²SCAN+rVV10", "starting_structure": "a calculated one, made by putting other elements into a structure from the Materials Project or the Crystallography Open Database and relaxing it with the learned potential PET-OMat"}, "ground_state": {"method": "r²SCAN+rVV10", "program": "dft", "energy_above_hull_meV_per_atom": 1, "magnetic_order": "none"}, "notes_on_the_results": {"notes": ["Its lines under 50 cm⁻¹ aren't counted among the strongest, in the shares or in the efficiencies. They lie close to the laser's own line, and their areas go nearly as the inverse square of an unsure frequency. As calculated, and in percent of the strongest line above 50 cm⁻¹, those areas are 189 at 29, 4 at 31, 58 at 33 and 642 at 44 cm⁻¹.", "The line at 142 cm⁻¹ is 98% as strong as the strongest, so a small error could make them change places.", "In the vibration at 59 cm⁻¹, with the largest move of an atom taken as 0.1 Å, the first-order changes of length include +0.04 Å for Mg–Te (2.79 Å long) and −0.03 to +0.02 Å for Cd–Te (2.82 to 2.83 Å long).", "For the three strongest lines above 50 cm⁻¹, the sites with at least 15% of the kinetic energy are: Te3 (35%), Cd2 (35%) and Te2 (18%) in the A1 line at 59 cm⁻¹; Cd1 (30%), Te1 (26%), Te3 (22%) and Cd2 (19%) in the E line at 142 cm⁻¹; Te2 (38%), Cd1 (35%) and Te3 (17%) in the A1 line at 109 cm⁻¹. An element's sites are numbered in the structure's order.", "With a least direct gap of only 1.47 eV in r²SCAN+rVV10, the Raman strengths are rough, and in our test a gap of 1.2 eV gave ZnO the wrong strongest line. They grow fast as a gap narrows, so any error in the gap shows in them, and a laser of 2.33 eV that is near the real gap, or above it, gives other strengths, by resonance.", "Polar modes are given at their transverse frequencies, with only the Raman area that is scattered within about 15 cm⁻¹ of those. Their longitudinal and oblique waves scatter at other frequencies, up to 281 cm⁻¹, and are left out of the lines, the total and the shares.", "Its harmonic spectrum, by frozen waves, leaves it unsettled whether any mode is imaginary."]}, "run_times": {"this_property": ["r²SCAN+rVV10 finite-difference Γ-point phonons with their ground state (10 atoms, 81 k-points): 1.8 min on 16 vCPUs (AMD EPYC).", "r²SCAN DFPT permittivity and Born charges with their ground state (10 atoms, 81 k-points, 200-point k-mesh for the density and further k-points of its own for the field's response): 7.5 min on 4 vCPUs (Intel Xeon 6975P-C).", "r²SCAN DFPT Raman tensors and χ⁽²⁾ with their ground state (10 atoms, 25 k-points, 200-point k-mesh for the density and further k-points of its own for the field's response): 4.7 min on 16 vCPUs (AMD EPYC).", "Together these used 2.2 vCPU-hours."]}}